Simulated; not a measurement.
{"formula": "Pb7O4(BO3)Br3", "space_group": "C2/c", "property": "the gap and the moments in a hybrid functional", "method": {"name": "a hybrid functional, starting from the crystal as relaxed in r²SCAN", "program": "dft", "settings": {"hybrid": "B3LYP"}, "run_in": "B3LYP", "as_run": ["The DFT code calculated the crystal as relaxed in r²SCAN, with no atom moved, in B3LYP, which has 20% exact exchange at every range, with parameters fitted to molecules."], "in_general": "Bands and any moments are made self-consistent in the hybrid from the ground state's magnetic order, with atoms held and without spin–orbit coupling. The less a crystal screens, the more exact exchange it needs. In our tests against 125 nonmagnetic solids' measured gaps, HSE06 was mostly nearer where PBE0 gave under 5 eV, which averaged 0.5 too wide. PBE0 was nearer above. Beyond 6.5 eV both fell short. The DFT code gives the levels and the moments, and our own scripts find the band edges among them.", "caveats": ["Spin–orbit coupling, which is left out, may narrow this gap. In our tests on 186 insulators with lead, pooled over methods from PBE and r²SCAN to hybrids and G₀W₀, it took 0.3 eV off the gap in the median, and up to 1.4."]}, "notes": ["The DFT code calculated the crystal as relaxed in r²SCAN, with no atom moved, in B3LYP, which has 20% exact exchange at every range, with parameters fitted to molecules."], "structure": {"cell": {"a": 16.476, "b": 8.943, "c": 21.545, "beta": 98.27}, "sites": [["Pb", "8f", 0.0316, 0.1526, 0.9477], ["Pb", "8f", 0.0387, 0.2394, 0.1138], ["Pb", "8f", 0.1109, 0.461, 0.5147], ["Pb", "8f", 0.115, 0.368, 0.6816], ["Pb", "8f", 0.1424, 0.2312, 0.283], ["Pb", "8f", 0.1885, 0.0654, 0.5773], ["Pb", "8f", 0.2315, 0.1677, 0.8543], ["B", "8f", 0.2173, 0.0039, 0.7143], ["O", "8f", 0.0155, 0.3468, 0.0187], ["O", "8f", 0.065, 0.0445, 0.0496], ["O", "8f", 0.1019, 0.2614, 0.5884], ["O", "8f", 0.1424, 0.4222, 0.1234], ["O", "8f", 0.1901, 0.1066, 0.1717], ["O", "8f", 0.2289, 0.031, 0.2776], ["O", "8f", 0.2317, 0.1463, 0.6945], ["Br", "4c", 0.25, 0.25, 0], ["Br", "4e", 0, 0.9641, 0.25], ["Br", "8f", 0.0737, 0.4627, 0.8491], ["Br", "8f", 0.1694, 0.1397, 0.4152]], "relaxed_in": "r²SCAN", "starting_structure": "a measured one from the Crystallography Open Database"}, "values": {"band_gap_by_B3LYP_in_eV": 3.28}, "notes_on_the_results": {"notes": ["Band gap (B3LYP): 3.28 eV, indirect, from a point near k = (0.13, 0.4, 0) to Γ. At their nearest, the two edges' k-points lie 0.29 Å⁻¹ apart. The least direct gap is 3.32 eV, at Γ. Spin–orbit coupling, which is left out, may narrow this gap. In our tests on 186 insulators with lead, pooled over methods from PBE and r²SCAN to hybrids and G₀W₀, it took 0.3 eV off the gap in the median, and up to 1.4. r²SCAN's own gap is 2.31 eV, and its least direct gap is 2.35 eV. Here k is in the reciprocal axes of the conventional cell."]}, "run_times": {"this_calculation": ["B3LYP single point with band energies (72 atoms, 4 k-points, bands at 1 k-point): 98 s on 32 vCPUs (Intel Xeon)."]}}